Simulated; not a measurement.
{"formula": "Sr2AuGaN", "space_group": "P2_1/m", "property": "plasma frequency and Fermi velocity", "method": {"name": "r²SCAN", "program": "The DFT code and BoltzTraP2 26.3.1", "known_error": "In our tests on 28 metals, its plasma frequencies missed the measured ones by 13% in the median and were mostly too high, most of all in the magnets Fe and FeSn, at 1.7 and 2.6 times the measured."}, "notes": ["BoltzTraP2 interpolated the bands from 637 irreducible k-points. The sums over the Fermi surface are at 300 K, without spin–orbit coupling. The plasma frequency is Drude's, unscreened. All electrons are taken to have one mean free path λ, which isn't calculated. Correlations that make electrons heavier are left out."], "structure": {"cell": {"a": 7.269, "b": 4.098, "c": 8.322, "beta": 108.07}, "sites": [["Sr", "2e", 0.1802, 0.25, 0.3891], ["Sr", "2e", 0.191, 0.25, 0.9525], ["Au", "2e", 0.6729, 0.25, 0.2979], ["Ga", "2e", 0.553, 0.25, 0.748], ["N", "2e", 0.8232, 0.25, 0.832]], "relaxed_in": "r²SCAN", "starting_structure": "a calculated one from the Alexandria database"}, "values": {"plasma_frequency_eV": 2.8, "rms_fermi_velocity_1e5_m_per_s": 3.42, "resistivity_times_mean_free_path_1e-16_ohm_m2": 24.3, "lowest_plasma_frequency_eV": 1.73, "highest_plasma_frequency_eV": 4.02, "resistivity_times_mean_free_path_along_best_axis_1e-16_ohm_m2": 14.2, "resistivity_times_mean_free_path_along_worst_axis_1e-16_ohm_m2": 44.9}, "ground_state": {"method": "r²SCAN", "program": "dft", "energy_above_hull_meV_per_atom": 51, "magnetic_order": "none"}, "notes_on_the_results": {"notes": ["The plasma frequency is 4.02 eV along b, 2.11 normal to the ab plane and 1.73 along a, with a root mean square of 2.80. On their own k-mesh, these sums have 0.61 states per eV and atom at the Fermi level.", "The resistivity times λ is 14.2 × 10⁻¹⁶ Ω m² along b, 32.8 at 3° from the normal to the ab plane and 44.9 at 3° from a, with a harmonic mean of 24.3."]}, "run_times": {"this_property": ["r²SCAN single point with band energies, 5 runs (10 atoms, 200 k-points): from 18 s (bands at 241 k-points) to 43 s (bands at 637 k-points) on 16 vCPUs, summing to 2.3 min.", "BoltzTraP2, band interpolation and Boltzmann transport, 3 runs (10 atoms, 5 bands): from 3 s (95 irreducible k-points) to 4 s (637 irreducible k-points) on 4 vCPUs (Intel Xeon), summing to 10 s.", "Together these used 37 vCPU-minutes."]}}